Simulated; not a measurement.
{"material": "amorphous SiO₂/largely crystalline HfO₂ with an oxide layer of Eu", "family": "dipole layers between amorphous silica and largely crystalline hafnia", "design": {"dopant": "Eu", "codopant": null, "share": 50}, "added_cations_1e14_per_cm2": {"Eu": 7.26}, "method": "Learned potentials made this structure. NEP89 quenched the two films, and PET-MAD relaxed them, and then, with every mass set to 25 u, melted the middle of the stack at 5000 K, held it at 3200 K for 4.5 ps, cooled it to 1400 K in 9 ps and then to 100 K, and relaxed it. r²SCAN in VASP at 420 eV (PAW, Γ point, dipole correction) then relaxed it for up to 12 steps, towards 0.12 eV/Å. Atoms tagged 0 stayed where the potentials put them, and those tagged 2 moved as one body. A threshold shift is the vacuum step of a blank, which is the same stack with a layer of HfO₂, less this stack's. The learned potential is poor for open 4f shells, so it melted Y in place of Eu, and only the DFT relaxation tells the two apart. There Eu is trivalent, with its 4f electrons held in the core, so their levels are left out of the gap. Our DFT code has no PAW file of Eu, Gd or Yb with 4f in the core, so VASP calculated these cells. The undoped ones are our DFT code's.", "check_against_measurements": "This method missed its check: for six elements, differences between mean shifts were 0.32 V off, where 0.25 was allowed and predicting no change gives 0.44. That supports a large change's direction, and not its size. The other quantities are unchecked. No measured shift was compared for Eu.", "limits": "There is no silicon channel, gate metal or fixed charge, and the layer was put at the interface by hand. The potentials have no explicit long-range electrostatics. PET-MAD's energies favour large dipoles more than r²SCAN's do, so it probably exaggerates differences between layers. The slab's free faces can set its gap. The melt's height is fixed by an assumed volume for each oxide, which the added thickness mostly repeats.", "note": "This is one small glass. Its step scatters from glass to glass by 0.6 to 1.2 V, depending on the layer, so only the mean of many is a prediction. A state's shares are of its weight inside VASP's PAW spheres, and another division would give other shares.", "zero_of_the_shifts": "The blank only adds HfO₂ to HfO₂, which should shift nothing, yet its vacuum step lies 0.26 ± 0.05 V from that of the stack with no layer, for an unknown cause. So the zero of these shifts is unsure by about that much, and those from the blank were mostly more negative than the measured ones.", "threshold_shift_of_all_cells_V": {"mean": -0.406, "standard_error": 0.071, "cells": 128, "mean_from_the_stack_with_no_layer": -0.141}, "r2SCAN": {"vacuum_step_hafnia_less_silica_eV": -1.915, "slab_gap_eV": 4.112, "highest_filled_state_shares": {"O": 0.92, "Si": 0.0, "Hf": 0.0, "Eu": 0.08}, "lowest_empty_state_shares": {"O": 0.15, "Si": 0.0, "Hf": 0.85, "Eu": 0.0}, "threshold_shift_V": -0.088, "largest_force_left_eV_per_angstrom": 0.12, "dopants": {"Eu": {"effective_coordination_number": 5.29, "oxygen_bond_angstrom": 2.305, "share_of_its_oxygens_on_Si": 0.59, "share_of_its_oxygens_on_Hf": 0.38}}, "Si_O_Si_bridges": 41, "oxygens_on_one_Si": 14, "O_O_bonds": 0}, "structure_from_the_learned_potentials": {"cell_angstrom": [10.5, 10.5, 30.0], "elements": "O O Si O Si Si Si O O O O Si O O O O O O O Si O Si O Si O Si Si O O Si O Si O O O O O Si O O Si O Si Si O O Si O O O O Si Si O O O Si O Si O O O O O O O O Si O Si Si O Hf O O Hf O Hf O O Hf O Hf O O O O O Hf Hf O O Hf O O O O Hf O O Hf O O O O O O O Hf Hf O O O O Hf O Hf O Hf Hf O O Hf Hf Hf O O Hf O O Hf O Hf O O O O Hf O Hf O O O O O O O Eu Eu O O O O Eu O Eu Eu Eu Eu O O Eu O O", "tags": "01110001101101101001010101101101101111000100010111111011000110001001110122111111122221211221121121211211112212212122222112221121222221112211212111111111111111111111", "positions_angstrom": [[1.367, 3.552, 9.243], [3.891, 7.928, 10.856], [6.81, 5.029, 9.811], [4.742, 2.064, 12.517], [2.68, 0.043, 7.447], [1.785, 3.06, 7.746], [7.221, 2.867, 6.131], [3.432, 8.47, 13.795], [9.571, 7.888, 11.349], [1.906, 1.447, 7.679], [7.031, 10.422, 11.98], [6.429, 9.888, 16.127], [5.672, 4.278, 8.834], [8.91, 0.339, 17.595], [7.453, 8.683, 16.481], [3.459, 10.0, 8.793], [2.078, 3.973, 11.849], [0.466, 3.497, 6.821], [2.461, 7.602, 8.773], [2.586, 5.06, 12.942], [6.526, 1.433, 5.73], [1.15, 0.468, 15.714], [8.234, 2.994, 7.483], [6.926, 0.316, 10.423], [9.153, 5.465, 6.754], [4.88, 6.859, 11.58], [9.346, 1.491, 11.287], [6.089, 9.77, 6.964], [8.139, 1.436, 10.197], [4.996, 8.196, 14.085], [8.081, 5.749, 9.072], [0.03, 9.13, 11.109], [1.512, 6.194, 13.06], [5.876, 3.805, 6.344], [8.756, 2.768, 16.444], [1.252, 8.905, 12.234], [5.921, 6.138, 10.604], [1.655, 2.931, 10.703], [10.291, 7.312, 8.067], [7.688, 7.738, 7.542], [4.943, 3.433, 7.655], [5.332, 0.757, 10.314], [8.811, 6.591, 7.874], [9.366, 3.856, 6.601], [3.839, 0.305, 6.3], [3.386, 10.417, 12.083], [5.399, 0.698, 6.696], [2.894, 1.9, 10.531], [9.072, 4.871, 13.255], [8.653, 2.27, 12.573], [9.866, 0.014, 11.614], [2.463, 9.577, 13.097], [8.069, 3.842, 12.517], [5.242, 8.067, 8.754], [7.568, 4.177, 10.992], [4.077, 5.668, 12.408], [3.756, 8.474, 9.325], [8.5, 3.417, 5.212], [6.584, 8.789, 8.131], [5.725, 9.586, 14.639], [7.137, 4.863, 15.808], [1.533, 9.385, 7.151], [3.312, 3.668, 7.444], [7.314, 9.8, 9.18], [5.182, 6.984, 15.123], [0.505, 9.265, 9.544], [5.182, 1.82, 7.887], [8.862, 1.184, 16.241], [0.193, 2.326, 11.028], [4.114, 1.188, 11.345], [1.046, 8.33, 8.33], [6.759, 3.565, 13.404], [8.379, 9.594, 23.254], [4.881, 0.53, 24.781], [8.308, 4.098, 21.168], [1.59, 10.359, 19.057], [9.883, 7.033, 15.315], [4.729, 5.295, 19.384], [1.06, 1.563, 20.176], [4.902, 9.32, 21.069], [10.138, 2.919, 20.718], [10.127, 5.462, 22.972], [1.375, 4.343, 23.258], [3.129, 0.206, 22.97], [3.128, 5.454, 22.963], [1.129, 4.903, 17.139], [10.129, 0.212, 22.961], [8.584, 6.143, 17.577], [1.332, 5.413, 19.096], [6.629, 6.93, 24.354], [1.377, 0.528, 24.782], [4.832, 6.761, 20.949], [4.898, 0.016, 19.257], [1.374, 2.97, 24.732], [3.052, 3.891, 18.997], [9.995, 4.263, 19.224], [4.874, 2.972, 24.736], [8.27, 5.382, 19.439], [3.127, 2.928, 22.776], [5.314, 10.277, 17.191], [6.575, 2.655, 20.652], [8.376, 5.782, 24.788], [1.461, 9.362, 21.006], [4.844, 1.509, 20.778], [1.357, 6.758, 20.936], [1.414, 4.009, 21.067], [10.128, 8.185, 22.775], [6.628, 8.183, 22.771], [6.552, 7.919, 20.707], [10.129, 6.932, 24.36], [4.878, 5.781, 24.777], [3.188, 1.186, 18.926], [10.129, 2.936, 22.774], [6.715, 4.008, 19.128], [3.129, 6.927, 24.351], [3.128, 8.18, 22.767], [10.13, 1.678, 24.356], [6.63, 0.211, 22.964], [6.629, 1.676, 24.36], [3.047, 2.59, 20.517], [1.728, 1.868, 16.194], [8.38, 0.529, 24.782], [1.378, 9.594, 23.253], [3.129, 1.677, 24.36], [10.264, 8.01, 20.645], [6.675, 9.268, 19.22], [8.378, 8.224, 24.728], [3.106, 7.847, 20.67], [4.878, 8.222, 24.725], [8.38, 2.97, 24.73], [4.878, 4.339, 23.257], [6.629, 5.458, 22.966], [8.379, 4.346, 23.26], [6.594, 1.375, 18.971], [8.512, 1.631, 20.643], [8.358, 9.342, 21.169], [1.38, 8.222, 24.726], [4.88, 9.593, 23.253], [4.838, 4.002, 21.019], [8.242, 0.03, 19.478], [1.38, 5.781, 24.784], [10.037, 0.618, 15.291], [6.623, 2.932, 22.779], [5.71, 7.685, 12.71], [4.912, 4.981, 17.367], [1.832, 10.388, 14.358], [3.107, 6.468, 19.082], [9.744, 8.267, 17.072], [9.498, 4.932, 15.979], [7.323, 0.772, 15.642], [4.943, 2.882, 15.65], [10.093, 9.525, 19.249], [0.131, 7.07, 18.792], [6.488, 3.095, 17.035], [3.01, 4.448, 14.389], [10.074, 6.834, 13.12], [5.265, 4.692, 14.424], [2.898, 3.612, 16.521], [6.462, 1.311, 13.471], [6.443, 6.533, 19.109], [8.47, 6.883, 20.703], [6.477, 6.628, 16.868], [1.124, 9.914, 17.012], [3.222, 9.168, 19.092]]}, "structure_after_r2SCAN": {"cell_angstrom": [10.5, 10.5, 30.0], "elements": "O O Si O Si Si Si O O O O Si O O O O O O O Si O Si O Si O Si Si O O Si O Si O O O O O Si O O Si O Si Si O O Si O O O O Si Si O O O Si O Si O O O O O O O O Si O Si Si O Hf O O Hf O Hf O O Hf O Hf O O O O O Hf Hf O O Hf O O O O Hf O O Hf O O O O O O O Hf Hf O O O O Hf O Hf O Hf Hf O O Hf Hf Hf O O Hf O O Hf O Hf O O O O Hf O Hf O O O O O O O Eu Eu O O O O Eu O Eu Eu Eu Eu O O Eu O O", "tags": "01110001101101101001010101101101101111000100010111111011000110001001110122111111122221211221121121211211112212212122222112221121222221112211212111111111111111111111", "positions_angstrom": [[1.367, 3.552, 9.243], [3.892, 7.904, 10.846], [6.818, 5.015, 9.801], [4.534, 1.974, 12.527], [2.68, 0.043, 7.447], [1.785, 3.06, 7.746], [7.221, 2.867, 6.131], [3.304, 8.376, 13.729], [9.415, 7.888, 11.2], [1.906, 1.447, 7.679], [6.958, 10.34, 11.979], [6.294, 9.778, 16.112], [5.672, 4.278, 8.834], [8.818, 0.212, 17.595], [7.342, 8.593, 16.431], [3.459, 10.0, 8.793], [1.982, 3.862, 11.856], [0.466, 3.497, 6.821], [2.461, 7.602, 8.773], [2.467, 4.996, 12.894], [6.526, 1.433, 5.73], [1.035, 0.333, 15.686], [8.234, 2.994, 7.483], [6.853, 0.272, 10.432], [9.153, 5.465, 6.754], [4.819, 6.784, 11.564], [9.261, 1.463, 11.27], [6.089, 9.77, 6.964], [8.018, 1.44, 10.223], [4.847, 8.1, 14.094], [8.081, 5.749, 9.072], [-0.083, 9.106, 11.053], [1.386, 6.127, 12.977], [5.876, 3.805, 6.344], [8.707, 2.605, 16.362], [1.088, 8.824, 12.227], [5.911, 6.084, 10.631], [1.575, 2.863, 10.677], [10.291, 7.312, 8.067], [7.688, 7.738, 7.542], [4.943, 3.433, 7.655], [5.251, 0.696, 10.333], [8.811, 6.591, 7.874], [9.366, 3.856, 6.601], [3.839, 0.305, 6.3], [3.227, 10.315, 12.004], [5.399, 0.698, 6.696], [2.791, 1.815, 10.479], [8.977, 4.801, 13.287], [8.62, 2.232, 12.586], [9.784, -0.01, 11.583], [2.332, 9.485, 13.049], [8.014, 3.784, 12.483], [5.242, 8.067, 8.754], [7.616, 4.152, 10.944], [3.948, 5.601, 12.333], [3.756, 8.474, 9.325], [8.5, 3.417, 5.212], [6.584, 8.789, 8.131], [5.567, 9.494, 14.638], [7.045, 4.742, 15.758], [1.533, 9.385, 7.151], [3.312, 3.668, 7.444], [7.314, 9.8, 9.18], [4.984, 6.911, 15.163], [0.505, 9.265, 9.544], [5.182, 1.82, 7.887], [8.765, 1.015, 16.216], [0.094, 2.295, 10.952], [3.983, 1.098, 11.317], [1.046, 8.33, 8.33], [6.633, 3.518, 13.25], [8.285, 9.411, 23.203], [4.787, 0.346, 24.73], [8.225, 3.939, 21.132], [1.499, 10.214, 19.05], [9.777, 6.96, 15.262], [4.622, 5.123, 19.38], [0.974, 1.419, 20.149], [4.817, 9.156, 21.034], [10.053, 2.765, 20.678], [10.032, 5.279, 22.921], [1.28, 4.16, 23.207], [3.035, 0.023, 22.918], [3.033, 5.27, 22.912], [1.046, 4.813, 17.131], [10.035, 0.028, 22.91], [8.508, 5.983, 17.576], [1.237, 5.285, 19.071], [6.534, 6.746, 24.303], [1.282, 0.345, 24.731], [4.728, 6.606, 20.917], [4.793, -0.144, 19.249], [1.28, 2.787, 24.681], [2.95, 3.744, 18.996], [9.922, 4.131, 19.212], [4.779, 2.788, 24.685], [8.177, 5.211, 19.418], [3.032, 2.744, 22.725], [5.191, 10.16, 17.194], [6.487, 2.488, 20.621], [8.282, 5.598, 24.737], [1.376, 9.198, 20.978], [4.74, 1.363, 20.742], [1.264, 6.602, 20.907], [1.317, 3.84, 21.052], [10.033, 8.001, 22.724], [6.533, 8.0, 22.72], [6.462, 7.751, 20.67], [10.034, 6.749, 24.309], [4.784, 5.597, 24.726], [3.089, 1.027, 18.912], [10.035, 2.752, 22.723], [6.638, 3.829, 19.114], [3.034, 6.743, 24.3], [3.034, 7.996, 22.716], [10.035, 1.495, 24.305], [6.535, 0.027, 22.913], [6.535, 1.493, 24.308], [2.942, 2.431, 20.49], [1.521, 1.77, 16.152], [8.285, 0.345, 24.731], [1.284, 9.41, 23.202], [3.034, 1.493, 24.309], [10.176, 7.858, 20.607], [6.582, 9.076, 19.175], [8.283, 8.04, 24.676], [3.009, 7.682, 20.631], [4.783, 8.038, 24.674], [8.286, 2.787, 24.678], [4.783, 4.155, 23.206], [6.535, 5.274, 22.915], [8.284, 4.162, 23.208], [6.495, 1.178, 18.992], [8.439, 1.486, 20.579], [8.242, 9.184, 21.132], [1.286, 8.039, 24.675], [4.785, 9.409, 23.202], [4.756, 3.841, 20.997], [8.135, -0.132, 19.459], [1.286, 5.598, 24.732], [9.906, 0.365, 15.27], [6.529, 2.748, 22.727], [5.621, 7.545, 12.765], [4.828, 4.786, 17.367], [1.749, 10.301, 14.333], [3.022, 6.309, 19.058], [9.655, 8.186, 17.038], [9.449, 4.81, 15.874], [7.2, 0.654, 15.668], [4.871, 2.729, 15.518], [10.004, 9.411, 19.262], [0.073, 6.958, 18.772], [6.416, 2.921, 16.985], [2.87, 4.398, 14.354], [9.92, 6.827, 13.027], [5.158, 4.638, 14.356], [2.804, 3.49, 16.486], [6.31, 1.26, 13.484], [6.355, 6.329, 19.14], [8.396, 6.737, 20.644], [6.38, 6.522, 16.875], [1.063, 9.804, 17.0], [3.119, 9.016, 19.072]]}, "run_times": ["melt and quench of 2 cells with the learned potential PET-MAD, 64 runs (164 atoms): 2,331 to 5,099 s each on 4 vCPUs (AMD EPYC, Intel Xeon).", "r²SCAN relaxation in VASP, 128 runs (164 atoms): 930 to 4,250 s each on 16 vCPUs (AMD EPYC, Intel Xeon).", "HSE06 single point in VASP, 4 runs (164 atoms): 1,273 to 1,551 s each on 16 vCPUs (AMD EPYC)."]}